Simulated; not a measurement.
{"formula": "Ag3GeP7", "space_group": "P2_1/m", "property": "spin–orbit splittings at the band edges", "method": {"name": "r²SCAN with spin–orbit coupling", "program": "dft", "known_error": "In our tests on 11 semiconductors with no atom heavier than tellurium, r²SCAN's split-off energies were typically 5% under the measured ones (in Carrier and Wei, arXiv:cond-mat/0403409), while its gaps are usually too narrow, and its spin splittings have had only one test against measurement (Sakano et al., arXiv:1205.3005)."}, "notes": ["The bands, and so the gap, were made self-consistent with spin–orbit coupling, with no atom moved.", "The crystal has an inversion, which with time reversal keeps every level twofold, so no band's spins are split.", "Coordinates of k are in the reciprocal axes of the conventional cell."], "caution": "The crystal's structure or ground state is in some doubt; see the notes after the results.", "values": {"r²SCAN_gap_without_the_coupling_eV": 0.38, "r²SCAN_gap_with_the_coupling_eV": 0.38, "valence_top_at": "near k = (0.59, 0.01, −0.4)", "conduction_bottom_at": "near k = (0.25, 0.01, 0.39)", "valence_spin_splitting_meV": 0, "valence_spin_splitting_coefficient_α_eV_Å": 0, "conduction_spin_splitting_meV": 0, "conduction_spin_splitting_coefficient_α_eV_Å": 0}, "structure": {"cell": {"a": 6.26, "b": 11.015, "c": 6.412, "beta": 107.21}, "sites": [["Ag", "2e", 0.0788, 0.25, 0.3205], ["Ag", "4f", 0.3053, 0.6101, 0.6877], ["Ge", "2e", 0.6939, 0.25, 0.9498], ["P", "2e", 0.2939, 0.25, 0.7308], ["P", "4f", 0.1701, 0.0814, 0.8396], ["P", "4f", 0.1969, 0.5993, 0.279], ["P", "4f", 0.2811, 0.0834, 0.1962]], "relaxed_in": "r²SCAN", "starting_structure": "a guess, made by putting other elements into another crystal's structure, and relaxing or resizing it with learned potentials"}, "ground_state": {"method": "r²SCAN", "program": "dft", "energy_above_hull_meV_per_atom": 0, "magnetic_order": "none"}, "notes_on_the_results": {"notes": ["Without the coupling, neither edge is a threefold level that lies clear of the other bands, so no split-off energy is given.", "The remaining notes are on the crystal's structure and ground state.", "In r²SCAN, a gap as narrow as this crystal's is often half the real one, or less."]}, "run_times": {"this_property": ["r²SCAN+SOC single point with band energies (22 atoms, 40 k-points, with a search for the band edges over many further k-points): 31 s on 16 vCPUs (AMD EPYC)."]}}